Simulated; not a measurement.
{"defect": "a dangling bond on Ge, backed by two Ge and one O", "passivant": "OH", "place": "0.3 Å into the Ge from interface 2, the lower (001) face of Ge under HfO₂", "stack": "HfO₂ on Ge(001)", "series": ["one dangling bond's passivants (at H105, a dangling bond on Ge, backed by two Ge and one O) in a stack of HfO₂ on Ge(001), by the passivant", "OH on the dangling bonds in a stack of HfO₂ on Ge(001)"], "model": "The clean cell has 215 atoms and is 11.4 × 11.4 Å in the plane. It repeats 15 Å of Ge and 13 Å of amorphous HfO₂, with no vacuum. The cell is a periodic stack of 15 Å of Ge(001), at its own r²SCAN lattice in the plane, and 13 Å of amorphous HfO₂, of about 10.0 g/cm³. The channel's two faces have 24 Ge–O and 4 Ge–H bonds, and 2 Ge–Ge between their own atoms. The film has just enough oxygen to close every shell. The learned potentials NEP89 and PET-MAD melted the film and cooled it over about 160 ps, with restraints that kept the faces' chosen bonds, the layers and a small dipole, and kept it from crystallising. It was chosen from several such quenches for a clean gap and a weak field in the channel, in r²SCAN. r²SCAN made and undid 12 defects in it, to let it settle, and relaxed its atoms and its period. A real interface has many local structures, and this is only one model.", "method": "Plane-wave PAW DFT in our DFT code, with waves that fade out about a cutoff of 510 eV and end at 561, the one k-point (¼, ¼, ¼) and 0.01 eV of Gaussian smearing. The meta-GGA r²SCAN and the screened hybrid HSE06 each relaxed all the atoms, at a fixed lattice. The learned potential PET-MAD, which knows no charge, relaxed 11 starts of the bare defect and 54 with the passivant, and proposed their forms. Rough neutral single points, and then the relaxed states' orbitals, suggested which charges could be stable with the Fermi level between about -1.6 and 2.5 eV on HSE06's scale below. No charge past ±4 was tried, nor past ±2 in a cell that differs from the clean one only by an O atom or an added H. r²SCAN relaxed the likeliest forms, and any that were built by rule, with the charge +1, 0 or −1 when bare and 0 with the passivant. In each charge that the passivated one held, it also relaxed any new form among the lowest two that another learned potential found from those forms and 32 or more distortions. For the passivated defect that search had two rounds, whose starts and forms are counted together, repeats included. The second had more and other distortions, and handed up to twice as many forms to r²SCAN. HSE06 relaxed the lowest of them, and further starts. Each charge's lowest state was then solved again with a free spin and a search for lower electronic states. A charge counts only if it stays at the defect, and its periodic images are removed by this study's own solution of Komsa and Pasquarello's model for layered dielectrics. The single points are only of the charges that HSE06 holds. So small a cell can't show a shallow level. A layer's band edges are calculated apart, in the same functional on a k-mesh, and lined up by the potential at its inner atoms. They are the bulk material's, and lack a thin layer's confinement, though a monolayer's are those of the lone sheet. A crystal's have r²SCAN's shift from spin–orbit coupling, which nothing else has, and a glass's lie in the tails of its bands. No energy has vibrations or temperature.", "known_errors": "Against 10 measured activation energies of H₂'s reaction with dangling bonds and of the H's loss, with zero-point terms, HSE06 was 0.35 eV off on average (16% of their size). That missed our marks, but beat predicting no change between like cases. The others' mean misses were: HISS 0.36 eV (17%), r²SCAN 0.39 eV (18%). At the Si and Ge of a channel, its barriers counted from H₂ in the gas were on average 0.33 eV too low (21%), and its energies to free an H atom 0.48 eV too high (18%). Some of the measured barriers count from H₂ dissolved in the oxide, which could move that first error by 0.1 eV (6%) either way. Those are all in Si, SiGe, SiC or SiO₂, and no other material's, passivant's or step's energy was checked. r²SCAN's anharmonic X–H stretches were on average 2.6% from 12 measured ones, some of them on free surfaces. That failed our check, as it did no better between like cases than predicting no change. Against 10 measured levels of dangling bonds at Si and SiC under SiO₂, HSE06 was 0.58 eV off on average (28% of the gap). That failed our check, as it did no better between like cases than predicting no change. On Si its +1/0 levels were on average 0.31 eV too low (28%), and its 0/−1 levels 0.13 eV too high (12%). On SiC those of a C adatom over a second-layer C, which may not be the measured centre, were 2.01 eV too high (62%). Against 46 measured levels of main-group defects in bulk crystals, placed in the middle of such stacks' channels, HSE06 gave a value for 43, and was 0.13 eV off on average (7% of the gap). That missed our marks, but beat predicting no change between like cases. Against 24 measured levels of transition metals placed likewise, HSE06 was 0.18 eV off on average (13% of the gap). That passed our check. Against 9 measured levels in insulators, which are less surely assigned, HSE06 gave a value for 7, and was 0.54 eV off on average (8% of the insulator's calculated gap), mostly too low. That missed our marks, but beat predicting no change between like cases. Against 36 measured valence offsets at insulators, HSE06 was 0.73 eV off on average (36% of their size), mostly too low. That missed our marks, but beat predicting no change between like cases. HSE06's isotropic hyperfine couplings were a median of 22% from 9 measured ones. That missed our marks, but beat predicting no change between like cases. This stack's HSE06 barrier for holes from Ge into amorphous HfO₂, as a mean over its interfaces, is 0.86 eV (32%) under the median of 6 laboratories' measurements, which span 0.6 eV. This stack's HSE06 barrier for electrons from Ge into amorphous HfO₂, as a mean over its interfaces, is 1.05 eV (53%) over the median of 3 laboratories' measurements. A 4×4 k-mesh moved r²SCAN's formation energies of seven defects by up to 0.03 eV (about 1%) in a stack on Si that is 12 Å wide, and a Si vacancy's by 0.18 eV (about 5%) in one of 11 Å. The search for forms had one round unless the method says two, and it can miss a lower one, above all in a glass. After one round, a harder search put some charge over 0.1 eV lower in r²SCAN in 18 of 70 random defects, by 0.55 eV on average (19% of those formation energies) and up to 1.3. After two, a third round did so in 8 of 50 others, by 0.47 eV on average (23% of those formation energies) and up to 1.0. A state with fewer than two unpaired electrons had our DFT code's light search for lower electronic states, and its standard one lowered none of 180 such states. In 139 defects, VASP's r²SCAN levels on the same structures differed by 0.02 eV on average (0.8% of the first layer's HSE06 gap). In 73 cases drawn at random, a wider search from another seed found a passivated form over 0.1 eV lower in r²SCAN for 21, by up to 3.44 eV (74% of its binding energy). In 69 cases, VASP's r²SCAN binding energy on the same structures differed by 0.03 eV on average (0.5%).", "notes": ["The stack was built round an H atom at this site, so a larger passivant may have less room than one that was there as the insulator grew.", "In each charge the search preferred forms in which the passivant stays as a cap on that atom. One with other bonds can be lower.", "In HSE06 the passivant isn't only a cap, as it also bonds to other atoms: in charge 0, Hf185. Such a charge's energies aren't those of one bond.", "Bare: At a level outside the gap of Ge, one of the two charges would in time give its carrier to those bands. It stays at the defect here, since this thin cell's gap is wider or its own atoms hold it.", "With the passivant: No other charge was run, as no form had an orbital at the defect that could take one in that range. This cell can't show a shallow level.", "With the passivant: The defect may have further levels in its own layer's wider gap, since a charge whose orbital lies in the bands of Ge can't be kept on it here.", "With the passivant: In charge 0 it lies 0.7 Å into the amorphous HfO₂ from interface 2, the lower (001) face of Ge under HfO₂."], "conventions": "Edges, levels and orbitals count from each functional's own valence edge of Ge, where that layer comes nearest to the bare defect. A built-in field makes that edge vary with depth, which moves any energy that changes the charge. A binding energy is what it takes to remove the passivant, and a reaction energy is negative where passivation gives energy off. An energy at an edge or at mid-gap has the Fermi level there in Ge, and each defect in its lowest held charge. Atoms keep their numbers in the clean stack, added ones follow those, and z runs across the layers. Each near atom is at its periodic image nearest the defect, so a bond may cross the cell's edge. An IAO charge is an atom's charge in our DFT code's intrinsic atomic orbitals.", "band_edges_eV": {"HSE06": {"Ge": {"valence": 0.0, "conduction": 0.67}, "amorphous HfO₂": {"valence": -1.79, "conduction": 3.76}}, "HISS": {"Ge": {"valence": 0.0, "conduction": 0.93}, "amorphous HfO₂": {"valence": -2.1, "conduction": 4.26}}, "TASK": {"Ge": {"valence": 0.0, "conduction": 0.73}, "amorphous HfO₂": {"valence": -1.36, "conduction": 3.96}}, "r²SCAN": {"Ge": {"valence": 0.0, "conduction": 0.26}, "amorphous HfO₂": {"valence": -1.26, "conduction": 3.19}}, "G₀W₀ from HSE06, in the bulk crystal, on HSE06's scale, with no like correction to the defect's levels": {"known_error": "G₀W₀'s edges aren't shown to be better than the hybrids'.", "Ge": {"valence": -0.51, "conduction": 0.27}}}, "binding_energy_eV": {"against a free OH radical": {"with both in charge 0": {"HSE06": 3.94, "HISS": 4.09, "r²SCAN": 4.06}, "at the valence edge": {"HSE06": 3.94, "HISS": 4.09, "r²SCAN": 3.9}, "at mid-gap": {"HSE06": 3.63, "HISS": 3.9, "r²SCAN": 3.77}, "at the conduction edge": {"HSE06": 3.3, "HISS": 3.43, "r²SCAN": 3.64}}}, "reaction_energy_at_mid-gap_eV": {"exchanging atoms with O₂ molecules and H₂ molecules": {"HSE06": -3.24, "HISS": -3.67, "r²SCAN": -3.32}, "from H₂O, giving off 1/2 H₂": {"HSE06": -0.63, "HISS": -0.91, "r²SCAN": -0.84}}, "effect on the gap of Ge": {"bare, it has a deep level in the gap; with the passivant, it is neutral across the gap": ["HSE06", "HISS"], "bare, it has the charge −1 across the gap, as a fixed charge or an ionised acceptor; with the passivant, it is neutral across the gap": ["r²SCAN"]}, "lowest_held_charges_as_the_Fermi_level_rises_through_that_gap": {"bare": {"HSE06": ["0", "−1"], "HISS": ["0", "−1"], "TASK": ["0", "−1"], "r²SCAN": ["−1"]}, "passivated": {"HSE06": ["0"], "HISS": ["0"], "r²SCAN": ["0"]}}, "charge_transition_levels_eV": {"bare": {"+1/0": {"HSE06": -0.26, "HISS": -0.14, "TASK": -0.39, "r²SCAN": -0.43}, "0/−1": {"HSE06": 0.03, "HISS": 0.28, "TASK": 0.05, "r²SCAN": -0.15}}, "passivated": "No deep level was found."}, "agreement_of_the_functionals": {"spread_of_the_binding_energy_at_mid-gap": "0.27 eV, or 7% of HSE06's binding energy", "all_give_the_reaction_with_the_elements_one_sign": true, "all_give_one_effect_on_the_gap": false}, "bare_at_mid-gap_in_HSE06": [{"charge": "−1", "net_spin_moment_mu_B": 0, "atoms": [{"atom": "Ge3", "bonds_angstrom": {"O100": 2.015, "Ge11": 2.602, "Ge16": 2.624}, "bond_angles_degrees": [90.9, 95.2, 104.4], "iao_charge": 0.39, "iao_charge_in_the_clean_stack": 0.54}], "largest_move_of_a_host_atom_angstrom": {"within 5 Å": 0.53, "beyond": 0.07}, "included_correction_for_periodic_images_eV": 0.02}], "passivated_in_HSE06": [{"charge": "0", "net_spin_moment_mu_B": 0, "atoms": [{"atom": "O216", "bonds_angstrom": {"H217": 1.033, "Ge3": 1.757, "Hf185": 2.499}, "bond_angles_degrees": [105.3, 119.4, 135.1], "iao_charge": -0.76}, {"atom": "H217", "bonds_angstrom": {"O216": 1.033}, "iao_charge": 0.37}, {"atom": "Ge3", "bonds_angstrom": {"O216": 1.757, "O100": 1.831, "Ge11": 2.474, "Ge16": 2.518}, "bond_angles_degrees": [82.1, 107.7, 109.0, 110.1, 110.5, 132.4], "iao_charge": 0.89, "iao_charge_in_the_clean_stack": 0.54}, {"atom": "O111", "bonds_angstrom": {"Hf129": 1.99, "Hf142": 2.046}, "bond_angles_degrees": [159.6], "iao_charge": -0.78, "iao_charge_in_the_clean_stack": -0.79}, {"atom": "Hf160", "bonds_angstrom": {"O176": 1.993, "O183": 2.008, "O208": 2.035, "O156": 2.061, "O207": 2.275, "O184": 2.298}, "iao_charge": 1.55, "iao_charge_in_the_clean_stack": 1.55}, {"atom": "Hf119", "bonds_angstrom": {"O159": 2.001, "O195": 2.029, "O204": 2.078, "O148": 2.089, "O151": 2.226, "O190": 2.297}, "iao_charge": 1.55, "iao_charge_in_the_clean_stack": 1.56}, {"atom": "O125", "bonds_angstrom": {"Hf122": 2.049, "Hf153": 2.163, "Hf166": 2.388, "Hf202": 2.573}, "bond_angles_degrees": [85.2, 89.0, 98.2, 102.8, 127.7, 157.2], "iao_charge": -0.78, "iao_charge_in_the_clean_stack": -0.79}, {"atom": "O192", "bonds_angstrom": {"Hf153": 1.931, "Hf123": 1.991}, "bond_angles_degrees": [128.8], "iao_charge": -0.74, "iao_charge_in_the_clean_stack": -0.8}], "new_bonds_angstrom": {"Ge3–O216": 1.76, "O103–Hf199": 2.63, "O116–Hf188": 2.48, "Hf119–O148": 2.09, "Hf131–O198": 2.24, "O150–Hf197": 2.57, "Hf185–O216": 2.5, "O216–H217": 1.03}, "broken_bonds_angstrom": {"O111–Hf160": 3.08, "Hf119–O125": 3.22, "Hf119–O192": 3.25, "Hf153–O198": 3.01, "O176–Hf199": 2.99}, "largest_move_of_a_host_atom_angstrom": {"within 5 Å": 0.32, "beyond": 0.82}, "included_correction_for_periodic_images_eV": 0.0, "near_atoms_angstrom": {"O216": [-0.11, 0.24, -0.44], "H217": [0.74, -0.24, -0.78], "Ge3": [-0.63, 0.0, 1.22], "O100": [-1.89, 1.23, 0.73], "O168": [1.93, -0.95, -1.23], "Hf185": [-1.68, 1.93, -1.39], "O209": [-0.58, -2.81, -0.92], "Ge11": [1.03, 1.03, 2.74], "O114": [-1.27, 0.61, -2.86], "O213": [0.19, 2.64, -2.02], "Hf149": [1.22, -2.77, -1.61], "O104": [3.11, 1.49, 0.18], "Ge16": [-1.82, -1.9, 2.37], "Ge2": [2.36, 2.51, 1.34], "Hf182": [3.46, 0.41, -1.48], "O161": [2.24, 1.25, -2.86], "Hf147": [0.41, 1.41, -3.73], "Ge6": [-2.99, 2.45, 1.51], "O106": [2.31, -3.59, -0.12], "O215": [0.58, -2.65, -3.55], "Ge24": [-3.15, -0.46, 3.96], "O204": [-0.78, 2.61, -4.95], "O159": [-2.15, -0.23, -5.27], "Hf142": [-5.52, -2.17, -1.77], "O176": [-4.26, -3.8, -2.41], "O111": [4.54, -3.73, -2.09], "Hf123": [-4.78, 2.68, -3.09], "O184": [-4.81, -1.71, -3.69], "O192": [-3.45, 3.23, -4.47], "Hf153": [-2.06, 4.57, -4.33], "Hf119": [-1.62, 1.35, -6.37], "Hf129": [3.61, -5.22, -3.02], "O190": [0.52, 1.75, -7.1], "O208": [-3.6, -2.93, -5.74], "Hf166": [0.76, 3.83, -6.37], "Hf160": [-4.72, -3.91, -4.35], "O195": [-3.55, 1.74, -6.85], "O125": [-1.51, 4.56, -6.42], "O156": [-3.41, -5.34, -5.05], "O207": [5.23, -2.64, -5.62], "O148": [-1.57, 0.14, -8.08], "Hf202": [-2.38, -4.37, -6.62], "O183": [5.16, -5.28, -4.45], "O151": [-1.57, 2.43, -8.32], "Hf122": [-1.79, 4.48, -8.45]}}], "hydrogen's_vibrations_in_r²SCAN": {"charge": "0", "stretches_with_only_that_bond's_atoms_moving_per_cm": [{"bond": "O216–H217", "length_angstrom": 1.041, "with_H": {"harmonic": 2237}, "with_D": {"harmonic": 1629, "anharmonic_fundamental": 1087}}]}, "higher_forms_with_the_passivant": {"charge 0": {"r²SCAN": [{"eV_higher": 0.36, "net_spin_moment_mu_B": 0, "new_bonds_angstrom": {"Ge3–O216": 1.77, "O125–Hf202": 2.5, "Hf131–O198": 2.3, "Hf185–O216": 2.43, "O216–H217": 1.0}, "broken_bonds_angstrom": {"O108–Hf185": 3.06, "Hf119–O125": 2.94, "Hf153–O198": 3.04}}, {"eV_higher": 0.43, "net_spin_moment_mu_B": 0, "new_bonds_angstrom": {"Ge3–O216": 1.73, "O103–Hf199": 2.52, "Hf131–O198": 2.3, "Hf166–O173": 2.71, "O216–H217": 1.03}, "broken_bonds_angstrom": {"O111–Hf160": 3.12, "Hf119–O125": 2.98, "Hf119–O192": 3.17, "Hf153–O198": 2.94, "O176–Hf199": 3.07}}, {"eV_higher": 0.85, "net_spin_moment_mu_B": 0, "new_bonds_angstrom": {"Ge3–O216": 1.78, "Ge16–O209": 2.01, "O103–Hf199": 2.7, "O116–Hf188": 2.51, "Hf131–O198": 2.26, "O150–Hf197": 2.53, "Hf185–O216": 2.41, "O216–H217": 1.02}, "broken_bonds_angstrom": {"Ge16–Ge24": 3.4, "O111–Hf160": 3.14, "Hf119–O125": 3.21, "Hf119–O192": 3.21, "Hf153–O198": 2.99, "O176–Hf199": 3.0}}]}}, "run_times": ["r²SCAN relaxation in our DFT code, 13 runs (214 to 216 atoms): 202 to 739 s each on 16 vCPUs (AMD EPYC, Intel Xeon).", "search of the defect's forms with the learned potential PET-MAD, 3 runs (214 to 216 atoms): 159 to 580 s each on 16 vCPUs (AMD EPYC).", "r²SCAN single point with a search for lower states in our DFT code, 5 runs (214 to 216 atoms): 225 to 1,122 s each on 32 vCPUs (AMD EPYC).", "r²SCAN rough single points on the proposed forms in our DFT code, 3 runs (214 to 216 atoms): 59 to 244 s each on 16 vCPUs (AMD EPYC).", "HSE06 relaxation in our DFT code (215 atoms): 27 s on one H200.", "HSE06 single point with a search for lower states in our DFT code, 3 runs (214 to 215 atoms): 62 to 68 s each on one H200.", "HSE06 relaxation in our DFT code, 3 runs (214 atoms): 433 to 1,280 s each on 32 vCPUs (AMD EPYC).", "HSE06 single point with a search for lower states in our DFT code, 2 runs (214 to 216 atoms): 68 to 69 s each on one H100.", "HISS single point with a search for lower states in our DFT code, 5 runs (214 to 216 atoms): 84 to 97 s each on one H200.", "TASK single point with a search for lower states in our DFT code, 4 runs (214 to 215 atoms): 187 to 595 s each on 32 vCPUs (AMD EPYC).", "relaxations with a learned potential, and not DFT, 2 runs (216 atoms): 6 to 10 s each on one shared H100.", "HSE06 relaxation in our DFT code (216 atoms): 25 s on one H100.", "r²SCAN displacements of hydrogen in our DFT code (216 atoms): 716 s on 16 vCPUs (AMD EPYC)."]}